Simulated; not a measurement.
{"formula": "KGe2V3O9", "space_group": "P6_3/mmc", "property": "phonon spectrum", "method": {"name": "harmonic phonons by finite displacements in r²SCAN+U", "program": "The DFT code for the forces and phonopy 4.13 for the interpolation, with our own scripts for the force constants and sums", "known_error": "In our tests of r²SCAN on magnetic insulators, mostly with a U, the highest optical frequency at Γ, without any longitudinal shift, was typically 1% from the measured one and at worst 35% (17 crystals), and the entropy, which lacks the spins' part, up to 22% too low (4)."}, "notes": ["The force constants are from frozen waves at 6 distinct wavevectors, on a superlattice that is at least 11 Å across.", "Its magnetic state has less symmetry than its space group, as has any distortion that comes with it, which can split modes, and where it makes two kinds of one named point, the softer is listed.", "The LO–TO splitting is from Born charges and ε∞ found by perturbation theory with PBEsol+U, on the crystal as relaxed in PBEsol+U, with a U of 2.4 eV on V, so the longitudinal modes and the highest frequency are less sure than the rest.", "The sums over the modes are given whether or not the crystal survives to each temperature, and leave out anharmonicity, thermal expansion and the spins' part.", "An instability between the calculated wavevectors could be missed, as could a weak one to a uniform strain.", "The Debye temperature is that of a Debye spectrum with the same mean frequency, and can lie far from the usual one, which rests on the sound waves.", "The dispersion's lines are in the reciprocal axes of the conventional cell, and run from Γ up to the wave that doubles the primitive cell. A point with * is interpolated, which is least sure for the lowest branches, and can make a real mode imaginary. At ζ = 0 the longitudinal modes have their shift for that direction. The moments make some equivalent directions unlike. Each line is only one of those, and its indices don't say which.", "The remaining notes are on the crystal's structure and ground state.", "In our tests on oxides, the gap in r²SCAN with a U missed measured ones by 0.5 eV on average, and was about as often too wide as too narrow.", "r²SCAN+U can choose the wrong magnetic order, or give one to a crystal that really has none."], "caution": "The crystal's structure or ground state is in some doubt; see the notes after the results.", "structure": {"cell": {"a": 5.883, "c": 13.661}, "sites": [["K", "2c", "1/3", "2/3", 0.25], ["Ge", "4e", 0, 0, 0.1225], ["V", "6g", 0.5, 0, 0], ["O", "2b", 0, 0, 0.25], ["O", "4f", "1/3", "2/3", 0.5683], ["O", "12k", 0.1656, 0.3312, 0.0855]], "relaxed_in": "r²SCAN+U (U = 1 eV on V)", "starting_structure": "a calculated one from the Materials Project"}, "values": {"has_imaginary_modes": false, "highest_frequency_cm-1": 1019, "optical_frequencies_at_gamma_cm-1": [54, 55, 65, 66, 72, 73, 106, 120, 130, 131, 140, 152, 162, 166, 167, 168, 170, 186, 190, 190, 190, 193, 205, 205, 215, 216, 216, 216, 219, 257, 257, 270, 273, 315, 318, 330, 333, 344, 348, 348, 357, 360, 365, 382, 382, 404, 406, 410, 414, 418, 419, 422, 422, 424, 426, 441, 464, 465, 468, 469, 481, 486, 490, 513, 513, 534, 534, 555, 555, 555, 555, 606, 616, 706, 706, 707, 707, 711, 712, 720, 720, 725, 773, 783, 789, 975, 1019], "frequencies_at_zone_boundary_cm-1": {"M": [31, 36, 65, 87, 96, 99, 102, 106, 112, 120, 132, 145, 148, 151, 151, 159, 159, 171, 174, 182, 185, 185, 192, 200, 202, 203, 209, 211, 250, 251, 259, 259, 260, 262, 285, 306, 310, 324, 331, 336, 354, 361, 372, 376, 385, 388, 392, 395, 396, 400, 403, 405, 407, 407, 412, 423, 426, 439, 442, 443, 445, 447, 455, 467, 489, 492, 498, 499, 534, 541, 570, 571, 583, 590, 611, 619, 703, 704, 712, 713, 713, 715, 739, 740, 770, 772, 775, 778, 970, 980], "A": [33, 35, 35, 36, 70, 70, 70, 71, 83, 84, 112, 125, 125, 126, 161, 161, 167, 168, 168, 169, 185, 188, 196, 199, 200, 202, 215, 215, 216, 216, 221, 221, 257, 257, 273, 273, 315, 318, 331, 332, 348, 352, 354, 355, 357, 357, 382, 382, 404, 406, 413, 414, 419, 420, 422, 422, 434, 434, 464, 464, 468, 468, 480, 480, 488, 488, 513, 513, 534, 534, 555, 555, 555, 555, 614, 614, 706, 706, 707, 707, 711, 712, 720, 720, 776, 776, 787, 787, 1018, 1019], "L": [50, 54, 65, 66, 90, 95, 95, 105, 121, 121, 127, 143, 148, 148, 148, 156, 170, 170, 178, 180, 184, 185, 195, 196, 200, 200, 210, 211, 249, 250, 254, 255, 260, 261, 288, 291, 307, 308, 341, 342, 346, 348, 368, 369, 380, 383, 383, 388, 398, 400, 404, 406, 407, 407, 419, 422, 430, 431, 439, 439, 445, 445, 462, 463, 496, 496, 499, 499, 546, 546, 564, 564, 581, 584, 620, 620, 697, 697, 711, 712, 712, 713, 740, 741, 772, 774, 780, 780, 975, 976]}, "dispersion_cm-1": {"(ζ, 0, 0)": {"ζ = 0": [0, 0, 0, 54, 55, 66, 72, 73, 77, 106, 120, 130, 131, 140, 152, 162, 166, 167, 168, 170, 186, 190, 190, 190, 193, 205, 207, 215, 216, 216, 216, 219, 257, 257, 270, 273, 315, 322, 330, 334, 344, 348, 348, 357, 360, 365, 382, 382, 404, 407, 410, 414, 418, 419, 423, 423, 425, 426, 441, 464, 468, 468, 481, 486, 490, 499, 513, 528, 534, 555, 555, 555, 555, 581, 606, 616, 705, 707, 707, 710, 711, 719, 720, 725, 770, 773, 783, 789, 975, 1019], "ζ = 1/4*": [49, 52, 60, 65, 70, 83, 90, 91, 104, 116, 121, 137, 145, 145, 152, 160, 164, 170, 172, 181, 182, 185, 189, 189, 190, 196, 199, 214, 224, 225, 234, 235, 270, 271, 302, 306, 315, 321, 325, 327, 339, 344, 352, 362, 367, 371, 386, 387, 400, 406, 407, 408, 411, 413, 424, 429, 432, 440, 441, 451, 451, 464, 466, 472, 496, 500, 511, 512, 542, 547, 554, 567, 567, 587, 609, 617, 703, 704, 710, 714, 715, 717, 728, 732, 770, 773, 776, 782, 972, 995], "ζ = 1/2": [31, 36, 65, 87, 96, 99, 102, 106, 112, 120, 132, 145, 148, 151, 151, 159, 159, 171, 174, 182, 185, 185, 192, 200, 202, 203, 209, 211, 250, 251, 259, 259, 260, 262, 285, 306, 310, 324, 331, 336, 354, 361, 372, 376, 385, 388, 392, 395, 396, 400, 403, 405, 407, 407, 412, 423, 426, 439, 442, 443, 445, 447, 455, 467, 489, 492, 498, 499, 534, 541, 570, 571, 583, 590, 611, 619, 703, 704, 712, 713, 713, 715, 739, 740, 770, 772, 775, 778, 970, 980]}, "(ζ, ζ, 0)": {"ζ = 0": [0, 0, 0, 54, 55, 66, 72, 73, 77, 106, 120, 130, 131, 140, 152, 162, 166, 167, 168, 170, 186, 190, 190, 190, 193, 205, 206, 215, 216, 216, 216, 219, 257, 257, 270, 273, 315, 319, 330, 335, 344, 348, 348, 357, 360, 365, 382, 382, 404, 407, 410, 414, 418, 419, 422, 423, 426, 426, 441, 464, 466, 468, 481, 486, 489, 501, 513, 518, 534, 555, 555, 555, 555, 590, 606, 616, 705, 707, 707, 711, 711, 719, 720, 725, 769, 773, 783, 789, 975, 1019], "ζ = 1/3*": [31, 36, 81, 82, 88, 94, 115, 119, 123, 125, 125, 152, 153, 156, 169, 171, 172, 175, 178, 180, 181, 181, 184, 195, 196, 201, 202, 208, 239, 240, 249, 249, 276, 287, 293, 297, 298, 324, 330, 333, 373, 374, 376, 376, 383, 384, 391, 394, 395, 397, 397, 401, 406, 407, 414, 419, 428, 429, 436, 441, 449, 452, 454, 458, 497, 497, 508, 511, 512, 515, 588, 589, 593, 595, 595, 600, 702, 703, 706, 707, 713, 716, 757, 760, 762, 765, 770, 775, 970, 979], "ζ = 1/2": [31, 36, 65, 87, 96, 99, 102, 106, 112, 120, 132, 145, 148, 151, 151, 159, 159, 171, 174, 182, 185, 185, 192, 200, 202, 203, 209, 211, 250, 251, 259, 259, 260, 262, 285, 306, 310, 324, 331, 336, 354, 361, 372, 376, 385, 388, 392, 395, 396, 400, 403, 405, 407, 407, 412, 423, 426, 439, 442, 443, 445, 447, 455, 467, 489, 492, 498, 499, 534, 541, 570, 571, 583, 590, 611, 619, 703, 704, 712, 713, 713, 715, 739, 740, 770, 772, 775, 778, 970, 980]}, "(0, 0, ζ)": {"ζ = 0": [0, 0, 0, 54, 55, 65, 66, 72, 73, 106, 120, 130, 131, 140, 157, 162, 166, 167, 168, 170, 186, 190, 190, 190, 193, 205, 205, 215, 216, 216, 216, 238, 257, 257, 270, 277, 315, 318, 330, 333, 344, 348, 348, 357, 360, 365, 382, 382, 404, 407, 413, 414, 418, 419, 422, 424, 426, 441, 464, 465, 468, 469, 474, 481, 486, 490, 513, 513, 534, 534, 555, 555, 555, 555, 610, 616, 706, 706, 707, 707, 711, 712, 720, 720, 773, 775, 783, 789, 1018, 1019], "ζ = 1/4*": [17, 19, 43, 48, 49, 67, 68, 72, 73, 108, 119, 121, 128, 130, 158, 163, 167, 168, 168, 169, 186, 189, 193, 195, 202, 204, 204, 215, 216, 216, 216, 233, 257, 257, 271, 276, 315, 318, 330, 332, 346, 350, 351, 355, 359, 362, 382, 382, 404, 406, 413, 414, 418, 420, 421, 423, 429, 439, 464, 465, 468, 469, 476, 481, 487, 489, 513, 513, 534, 534, 555, 555, 555, 555, 611, 616, 706, 706, 707, 707, 711, 712, 720, 720, 774, 776, 784, 789, 1018, 1019], "ζ = 1/2": [33, 35, 35, 36, 70, 70, 70, 71, 83, 84, 112, 125, 125, 126, 161, 161, 167, 168, 168, 169, 185, 188, 196, 199, 200, 202, 215, 215, 216, 216, 221, 221, 257, 257, 273, 273, 315, 318, 331, 332, 348, 352, 354, 355, 357, 357, 382, 382, 404, 406, 413, 414, 419, 420, 422, 422, 434, 434, 464, 464, 468, 468, 480, 480, 488, 488, 513, 513, 534, 534, 555, 555, 555, 555, 614, 614, 706, 706, 707, 707, 711, 712, 720, 720, 776, 776, 787, 787, 1018, 1019]}}, "density_of_states": {"bin_width_cm-1": 100, "percent_of_modes": [8, 20, 11, 15, 19, 9, 3, 13, 0, 2, 0]}, "mean_frequency_cm-1": 384, "mean_frequency_by_element_cm-1": {"K": 110, "Ge": 302, "V": 291, "O": 463}, "debye_temperature_of_the_mean_frequency_K": 736, "widest_gap_cm-1": 181, "branch_groups": [{"branches": 76, "range_cm-1": [0, 624], "kinetic_energy_percent": {"O": 55, "V": 23, "Ge": 14}}, {"branches": 12, "range_cm-1": [697, 789], "kinetic_energy_percent": {"O": 88, "Ge": 10}}, {"branches": 2, "range_cm-1": [970, 1019], "kinetic_energy_percent": {"O": 94}}], "zero_point_energy_meV_per_atom": 71.4, "vibrational_free_energy_meV_per_atom": {"50 K": 71, "100 K": 70, "200 K": 61, "298 K": 45, "600 K": -38, "1000 K": -203}, "vibrational_entropy_J_per_K_mol_atoms": {"50 K": 1.4, "100 K": 4.7, "200 K": 12.1, "298 K": 18.7, "600 K": 33.4, "1000 K": 45.4}, "isochoric_heat_capacity_J_per_K_mol_atoms": {"50 K": 2.8, "100 K": 7.3, "200 K": 14.4, "298 K": 18.4, "600 K": 22.8, "1000 K": 24.1}, "isochoric_specific_heat_at_298_K_J_per_g_K": 0.575, "mean_on_site_force_constant_N_per_m": {"K": 33, "Ge": 557, "V": 319, "O": 247}, "rms_displacement_along_one_axis_at_298_K_Å": {"K": 0.163, "Ge": 0.065, "V": 0.072, "O": 0.104}, "rms_displacement_along_one_axis_at_0_K_Å": {"K": 0.069, "Ge": 0.034, "V": 0.039, "O": 0.059}, "rms_displacement_by_axis_at_298_K_Å": {"K": {"c": 0.1, "perpendicular to c": 0.187}, "Ge": {"c": 0.06, "perpendicular to c": 0.067}, "V": {"c": 0.089, "perpendicular to c": 0.062}, "O": {"c": 0.095, "perpendicular to c": 0.109}}}, "ground_state": {"method": "r²SCAN+U", "program": "dft", "energy_above_hull_meV_per_atom": 0, "magnetic_order": "antiferromagnetic"}, "notes_on_the_results": {"notes": ["The optical frequencies at Γ are without the shift of the longitudinal modes, which takes none above the highest.", "The zone's boundary is listed only where a wave doubles the cell. The softest mode there has 60% of its kinetic energy on O, 20% on V, 11% on Ge and 10% on K. O moves furthest.", "The forces are those of its calculated antiferromagnetic order at 0 K.", "The remaining notes are on the crystal's structure and ground state.", "In its magnetic order, a distortion shifts atoms by up to 0.05 Å, which is averaged out in the structure that is given."]}, "run_times": {"this_property": ["r²SCAN+U single point, 228 runs (spin-polarised): from 92 s (60 atoms, 32 k-points) to 12 min (120 atoms, 16 k-points) on 16 vCPUs, summing to 18 h.", "PBEsol+U single point, 2 runs (60 atoms, 12 k-points, spin-polarised): 48 to 60 s each on 4 vCPUs.", "PBEsol+U single point (60 atoms, 60 k-points, spin-polarised): 55 s on 16 vCPUs (AMD EPYC).", "PBEsol+U search for the lowest filling of the orbitals (60 atoms, 4 k-points, spin-polarised, light settings): 3.0 min on 16 vCPUs (AMD EPYC).", "PBEsol+U relaxation (60 atoms, 12 k-points, spin-polarised, 6 steps): 46 s on 16 vCPUs (AMD EPYC).", "PBEsol+U single point with band energies, 2 runs (60 atoms, 60 k-points, spin-polarised): 56 s (bands at 16 k-points) and 1.7 min (bands at 39 k-points) on 16 vCPUs (AMD EPYC).", "PBEsol+U DFPT permittivity and Born charges with their ground state (60 atoms, 36 k-points, 96-point k-mesh for the field's response in a reduced basis, spin-polarised): 59 min on 32 vCPUs (Intel Xeon).", "phonopy, phonon spectrum and thermal properties from given force constants (30 atoms): 9 s on 4 vCPUs (AMD EPYC).", "phonopy, phonon density of states from given force constants (30 atoms): 5 s on 4 vCPUs (AMD EPYC).", "phonopy, phonon dispersion from given force constants (30 atoms): 2 s on 4 vCPUs (AMD EPYC).", "Together these used 327 vCPU-hours."]}}